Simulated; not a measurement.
{"formula": "Ba4Nb2TcO12", "space_group": "R3m", "property": "electric field gradients and quadrupole couplings", "method": {"name": "r²SCAN", "program": "dft", "known_error": "In our tests on 74 crystals, none a known magnet or with a U, 83 quadrupole couplings lay typically 10% from the measured ones, but small ones can be far off, and in four salts with nearly degenerate d orbitals Fe's Mössbauer splittings were mostly 1.6 to 3 times too large."}, "notes": ["The gradients are for atoms at rest. Vzz is the tensor's principal value of largest size. A coupling is the size of eQVzz/h, for the isotope's tabulated quadrupole moment Q (Stone, IAEA, INDC(NDS)-0833, 2021). A site's number counts its element's sites in the structure's order.", "The gradients are those of the magnetic state, whose order, uneven filling of the orbitals or slight distortion can give a site a gradient or an asymmetry that the structure's symmetry forbids. Where it makes a site's atoms differ, the largest is given. An NQR line leaves out the hyperfine field of that order, which would split it.", "The remaining notes are on the crystal's structure and ground state.", "r²SCAN can choose the wrong magnetic order, or give one to a crystal that really has none."], "caution": "The crystal's structure or ground state is in some doubt; see the notes after the results.", "structure": {"cell": {"a": 5.786, "c": 27.95}, "sites": [["Ba", "3a", 0, 0, 0], ["Ba", "3a", 0, 0, 0.1548], ["Ba", "3a", 0, 0, 0.4217], ["Ba", "3a", 0, 0, 0.5803], ["Nb", "3a", 0, 0, 0.2893], ["Nb", "3a", 0, 0, 0.7134], ["Tc", "3a", 0, 0, 0.8683], ["O", "9b", 0.1632, 0.8368, 0.3284], ["O", "9b", 0.1638, 0.8362, 0.7438], ["O", "9b", 0.1672, 0.8328, 0.9137], ["O", "9b", 0.1761, 0.8239, 0.5039]], "relaxed_in": "r²SCAN", "starting_structure": "a calculated one from the Open Quantum Materials Database"}, "values": {"sites": {"Ba1": {"Vzz_1e21_V_per_m2": -3.75, "asymmetry": 0.0, "isotope": "137Ba", "quadrupole_coupling_size_MHz": 21.4, "highest_NQR_line_MHz": 10.7}, "Ba2": {"Vzz_1e21_V_per_m2": -6.86, "asymmetry": 0.0, "isotope": "137Ba", "quadrupole_coupling_size_MHz": 39.2, "highest_NQR_line_MHz": 19.6}, "Ba3": {"Vzz_1e21_V_per_m2": 5.16, "asymmetry": 0.0, "isotope": "137Ba", "quadrupole_coupling_size_MHz": 29.4, "highest_NQR_line_MHz": 14.7}, "Ba4": {"Vzz_1e21_V_per_m2": -2.68, "asymmetry": 0.0, "isotope": "137Ba", "quadrupole_coupling_size_MHz": 15.3, "highest_NQR_line_MHz": 7.66}, "Nb1": {"Vzz_1e21_V_per_m2": 1.45, "asymmetry": 0.0, "Vzz_axis": "along c", "isotope": "93Nb", "quadrupole_coupling_size_MHz": 11.2, "highest_NQR_line_MHz": 1.87}, "Nb2": {"Vzz_1e21_V_per_m2": 5.96, "asymmetry": 0.0, "Vzz_axis": "along c", "isotope": "93Nb", "quadrupole_coupling_size_MHz": 46.1, "highest_NQR_line_MHz": 7.68}, "Tc": {"Vzz_1e21_V_per_m2": -11.9, "asymmetry": 0.0, "isotope": "99Tc", "quadrupole_coupling_size_MHz": 37.0, "highest_NQR_line_MHz": 6.17}, "O1": {"Vzz_1e21_V_per_m2": 1.75, "asymmetry": 0.31, "isotope": "17O", "quadrupole_coupling_size_MHz": 1.08, "highest_NQR_line_MHz": 0.319}, "O2": {"Vzz_1e21_V_per_m2": -2.16, "asymmetry": 0.1, "isotope": "17O", "quadrupole_coupling_size_MHz": 1.34, "highest_NQR_line_MHz": 0.401}, "O3": {"Vzz_1e21_V_per_m2": 4.06, "asymmetry": 0.14, "isotope": "17O", "quadrupole_coupling_size_MHz": 2.52, "highest_NQR_line_MHz": 0.752}, "O4": {"Vzz_1e21_V_per_m2": -3.55, "asymmetry": 0.28, "isotope": "17O", "quadrupole_coupling_size_MHz": 2.2, "highest_NQR_line_MHz": 0.648}}}, "ground_state": {"method": "r²SCAN", "program": "dft", "energy_above_hull_meV_per_atom": 7, "magnetic_order": "ferromagnetic", "kind_of_order_is_decided_in_this_method": false}, "notes_on_the_results": {"notes": ["By Löwdin's projections, Nb1's d orbitals hold 3.09 electrons, and dxy + dx²−y² − (dxz + dyz)/2 − dz² is 0.00, with z along the axis of Vzz; Nb2's d orbitals hold 3.14 electrons, and dxy + dx²−y² − (dxz + dyz)/2 − dz² is +0.10, with z along the axis of Vzz. These counts move charge from anions to cations, so they compare only between sites with like neighbours, and to about 0.03 electron. A positive imbalance makes Vzz more positive, but uneven p orbitals, which aren't counted, often outweigh it.", "The remaining notes are on the crystal's structure and ground state.", "The magnetic order is undecided, since the lowest states are too close to rank with confidence.", "Without a U, the gap in r²SCAN of a compound with moments on an open d shell can be several times too narrow."]}, "run_times": {"this_property": ["r²SCAN single point with electric field gradients (19 atoms, 196 k-points, spin-polarised): 29 s on 16 vCPUs (AMD EPYC).", "r²SCAN single point (19 atoms, 196 k-points, spin-polarised): 61 s on 16 vCPUs (Intel Xeon).", "Together these used 24 vCPU-minutes."]}}